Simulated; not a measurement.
{"material": "amorphous Ti₀.₆Ga₀.₄O₁.₈ on GaN", "family": "amorphous insulators on GaN and silicon carbide", "design": {"channel": "GaN", "host": "Ti", "guest": "Ga", "share": 0.4, "nitrogen": 0}, "what": "one cell of amorphous Ti₀.₆Ga₀.₄O₁.₈", "formula": "Ga16Ti24O72", "method": "Quenched from the melt with the learned potential PET-MAD, which also gave the vibrations, and relaxed with its cell in r²SCAN (our DFT code). The gap with vibrations is from one snapshot, so its difference from the gap at rest is noisy. A gap is at Γ. It passes over one filled level for every 20 anions, and up to as many empty ones that are spread over fewer than ten atoms. The optical permittivity is from r²SCAN in VASP.", "check_against_measurements": {"summary": "Barriers for holes were compared with 18 photoemission values from three groups, mostly of simple oxides on GaN. A change of insulator within one group's values was 0.63 eV off, against 1.03 eV for predicting no change, but among the metal oxides alone it was hardly better than predicting no change. Barriers for electrons failed the same check (1.6 eV off, no better than no change), and oxynitrides, the interface's own dipole and the other properties are unchecked.", "properties": {"barrier for holes": {"bar": "missed, with an error in a change of 0.63 eV, where 0.5 was allowed and predicting no change gives 1.03", "least_change_taken_as_resolved": "0.65 eV"}}, "failed": {"barrier for electrons": "an error in a change of 1.63 eV, against a bar of 0.50 and 1.60 for predicting no change"}}, "caveats": ["The hybrid's gaps of these glasses can miss those of real films by about 2 eV either way. Silica's is 9.9 eV against a measured 8.9 (Afanas'ev and Stesmans, 2000), and MgO's barriers on GaN are 2.3 eV for holes and 0.1 for electrons, against a measured 1.2 and 2.8 (Supardan and colleagues, 2019)."], "caution": "Some of these results are doubtful; see the notes after them.", "quench_ps": 14.7, "partly_crystallised": false, "density_g_cm3": 3.909, "optical_permittivity_zz": 4.29, "gap_ev": {"r2scan": 3.326, "hse06": 4.575, "dielectric_dependent_pbe0": 5.179, "dielectric_dependent_pbe0_with_vibrations": 4.987}, "cations": {"Ga": {"anions_around": 4.312, "median_bond_angstrom": 1.865}, "Ti": {"anions_around": 5.458, "median_bond_angstrom": 1.936}}, "largest_force_left_ev_angstrom": 0.043, "structure_from_learned_potential": {"lattice_angstrom": [[11.325, 0.0, 0.0], [0.0, 11.325, 0.0], [0.0, 0.0, 11.325]], "sites_fractional": [["O", 0.9902, 0.7487, 0.9557], ["Ga", 0.6611, 0.0661, 0.3306], ["Ga", 0.2728, 0.212, 0.6889], ["Ga", 0.1595, 0.5854, 0.3315], ["Ti", 0.3089, 0.9475, 0.8362], ["O", 0.1228, 0.1824, 0.0845], ["O", 0.0392, 0.5061, 0.9794], ["O", 0.6998, 0.2127, 0.2565], ["Ti", 0.0825, 0.8965, 0.9946], ["O", 0.8083, 0.6981, 0.7982], ["O", 0.2319, 0.1379, 0.5449], ["Ti", 0.1924, 0.3158, 0.457], ["Ga", 0.6009, 0.6194, 0.3447], ["O", 0.0585, 0.9737, 0.1446], ["O", 0.5954, 0.2744, 0.494], ["O", 0.1767, 0.253, 0.8175], ["O", 0.3689, 0.1352, 0.0372], ["O", 0.7543, 0.6811, 0.3552], ["O", 0.5985, 0.6919, 0.193], ["Ga", 0.3555, 0.7395, 0.4531], ["Ti", 0.1183, 0.3712, 0.1367], ["Ti", 0.1735, 0.794, 0.6947], ["Ga", 0.5239, 0.6337, 0.0557], ["Ga", 0.5053, 0.1727, 0.7919], ["O", 0.9214, 0.7465, 0.2111], ["O", 0.3614, 0.2991, 0.419], ["Ti", 0.5972, 0.8268, 0.8292], ["O", 0.2716, 0.6867, 0.5967], ["O", 0.2297, 0.3529, 0.6096], ["Ga", 0.2997, 0.7384, 0.1566], ["O", 0.3045, 0.6725, 0.3123], ["Ti", 0.0064, 0.6463, 0.0759], ["O", 0.9606, 0.9585, 0.919], ["O", 0.3675, 0.6308, 0.0657], ["O", 0.5286, 0.5353, 0.7683], ["O", 0.9051, 0.7082, 0.5475], ["Ti", 0.5832, 0.3298, 0.0692], ["O", 0.1315, 0.9844, 0.3519], ["Ti", 0.7669, 0.7032, 0.645], ["O", 0.8578, 0.5715, 0.0782], ["Ti", 0.2172, 0.9792, 0.4987], ["O", 0.1939, 0.0136, 0.9436], ["Ti", 0.1249, 0.1143, 0.2329], ["Ti", 0.6119, 0.4291, 0.8374], ["O", 0.7269, 0.9279, 0.8646], ["O", 0.6074, 0.0887, 0.7068], ["O", 0.8472, 0.2279, 0.6284], ["O", 0.3491, 0.1131, 0.8112], ["Ti", 0.8792, 0.844, 0.8272], ["Ti", 0.8465, 0.3621, 0.7306], ["O", 0.5945, 0.4638, 0.3201], ["O", 0.4286, 0.2739, 0.6855], ["O", 0.2859, 0.1115, 0.248], ["O", 0.216, 0.36, 0.001], ["O", 0.5994, 0.7573, 0.6805], ["Ti", 0.9076, 0.1656, 0.4659], ["O", 0.1566, 0.2983, 0.2785], ["O", 0.3435, 0.9004, 0.4542], ["O", 0.8308, 0.3299, 0.4084], ["O", 0.825, 0.1014, 0.0742], ["O", 0.0336, 0.2852, 0.4847], ["O", 0.98, 0.0468, 0.5412], ["O", 0.9589, 0.3385, 0.1201], ["O", 0.4197, 0.5002, 0.5682], ["O", 0.9143, 0.4634, 0.634], ["O", 0.1362, 0.7684, 0.1262], ["O", 0.7514, 0.335, 0.0733], ["Ga", 0.6868, 0.1843, 0.607], ["Ti", 0.9488, 0.8865, 0.5629], ["Ti", 0.8459, 0.2168, 0.1716], ["O", 0.5512, 0.2755, 0.9143], ["O", 0.1797, 0.5165, 0.7626], ["O", 0.1899, 0.4856, 0.4545], ["O", 0.7738, 0.8352, 0.0633], ["O", 0.9257, 0.8707, 0.3942], ["O", 0.961, 0.3479, 0.851], ["Ga", 0.4593, 0.3456, 0.5447], ["Ti", 0.4378, 0.024, 0.1407], ["Ti", 0.8742, 0.4374, 0.9966], ["Ti", 0.1219, 0.4097, 0.862], ["O", 0.0896, 0.7292, 0.3583], ["O", 0.4569, 0.9019, 0.8559], ["O", 0.5709, 0.4783, 0.0126], ["O", 0.5096, 0.6877, 0.4628], ["O", 0.4751, 0.2996, 0.1769], ["O", 0.1167, 0.8561, 0.5446], ["O", 0.5015, 0.0766, 0.2983], ["O", 0.2085, 0.8117, 0.8562], ["O", 0.5781, 0.0227, 0.0677], ["O", 0.6735, 0.3343, 0.7177], ["Ga", 0.9384, 0.4245, 0.4807], ["Ga", 0.4064, 0.2127, 0.2937], ["Ga", 0.7274, 0.9837, 0.0207], ["Ti", 0.9119, 0.6882, 0.3859], ["O", 0.6958, 0.5757, 0.5804], ["O", 0.369, 0.8851, 0.1407], ["O", 0.5885, 0.7199, 0.9366], ["O", 0.2625, 0.9336, 0.6799], ["O", 0.7731, 0.4622, 0.8646], ["O", 0.0151, 0.8259, 0.7246], ["Ga", 0.678, 0.3413, 0.3688], ["Ga", 0.2593, 0.5189, 0.6149], ["O", 0.9523, 0.1506, 0.2946], ["O", 0.7049, 0.9239, 0.2734], ["Ga", 0.5392, 0.608, 0.6159], ["Ti", 0.7433, 0.7878, 0.2068], ["Ti", 0.0452, 0.8602, 0.2737], ["Ti", 0.2366, 0.1796, 0.9647], ["O", 0.1214, 0.5304, 0.1838], ["O", 0.7477, 0.0985, 0.4661], ["O", 0.8171, 0.8786, 0.6613], ["O", 0.9723, 0.5389, 0.3759]]}, "structure_after_r2scan": {"lattice_angstrom": [[11.435, -0.02, 0.125], [-0.02, 11.368, -0.07], [0.125, -0.07, 11.167]], "sites_fractional": [["O", 0.9935, 0.7448, 0.9554], ["Ga", 0.6562, 0.0658, 0.3305], ["Ga", 0.2718, 0.2122, 0.6887], ["Ga", 0.1616, 0.5835, 0.3332], ["Ti", 0.3072, 0.9498, 0.8342], ["O", 0.1243, 0.1814, 0.0891], ["O", 0.0399, 0.5027, 0.9804], ["O", 0.6977, 0.2102, 0.2564], ["Ti", 0.0859, 0.8934, 0.9922], ["O", 0.8121, 0.6922, 0.7985], ["O", 0.2303, 0.1377, 0.5437], ["Ti", 0.1891, 0.3128, 0.4581], ["Ga", 0.6057, 0.6181, 0.3391], ["O", 0.0588, 0.9704, 0.1459], ["O", 0.5943, 0.2811, 0.4951], ["O", 0.1727, 0.2482, 0.8192], ["O", 0.3687, 0.1352, 0.0408], ["O", 0.7546, 0.6842, 0.3514], ["O", 0.6022, 0.6973, 0.1897], ["Ga", 0.3582, 0.736, 0.4508], ["Ti", 0.116, 0.3707, 0.1388], ["Ti", 0.1717, 0.7965, 0.6911], ["Ga", 0.5279, 0.6433, 0.0504], ["Ga", 0.5013, 0.1804, 0.798], ["O", 0.924, 0.745, 0.209], ["O", 0.3599, 0.3017, 0.421], ["Ti", 0.5973, 0.8393, 0.8235], ["O", 0.2688, 0.6872, 0.5949], ["O", 0.228, 0.3528, 0.6114], ["Ga", 0.2996, 0.7384, 0.1541], ["O", 0.3045, 0.6699, 0.3098], ["Ti", 0.0084, 0.6439, 0.0755], ["O", 0.9653, 0.9544, 0.9184], ["O", 0.3729, 0.6359, 0.0587], ["O", 0.5334, 0.5405, 0.7711], ["O", 0.9054, 0.706, 0.5461], ["Ti", 0.5854, 0.3415, 0.0766], ["O", 0.1298, 0.981, 0.3534], ["Ti", 0.7683, 0.6992, 0.6453], ["O", 0.8601, 0.5697, 0.0814], ["Ti", 0.2221, 0.9783, 0.4952], ["O", 0.1946, 0.0145, 0.9465], ["Ti", 0.1201, 0.111, 0.2357], ["Ti", 0.614, 0.4342, 0.8402], ["O", 0.7308, 0.931, 0.8639], ["O", 0.6029, 0.0943, 0.7113], ["O", 0.8424, 0.2277, 0.6277], ["O", 0.3471, 0.1166, 0.8137], ["Ti", 0.8785, 0.8388, 0.8336], ["Ti", 0.8458, 0.3615, 0.7323], ["O", 0.6089, 0.4638, 0.3023], ["O", 0.4253, 0.2763, 0.688], ["O", 0.2804, 0.1131, 0.256], ["O", 0.2145, 0.3582, 0.0017], ["O", 0.6036, 0.7586, 0.6781], ["Ti", 0.9034, 0.162, 0.469], ["O", 0.1552, 0.3038, 0.2831], ["O", 0.3457, 0.8963, 0.4488], ["O", 0.831, 0.3263, 0.4033], ["O", 0.8263, 0.0998, 0.075], ["O", 0.0307, 0.2811, 0.4882], ["O", 0.9708, 0.0432, 0.5439], ["O", 0.9583, 0.3364, 0.121], ["O", 0.4182, 0.5024, 0.5729], ["O", 0.9117, 0.4626, 0.6339], ["O", 0.1388, 0.7664, 0.1251], ["O", 0.7527, 0.3343, 0.076], ["Ga", 0.6816, 0.1885, 0.608], ["Ti", 0.949, 0.8823, 0.565], ["Ti", 0.8448, 0.2164, 0.1735], ["O", 0.5501, 0.285, 0.9201], ["O", 0.1792, 0.5157, 0.7657], ["O", 0.186, 0.4851, 0.4579], ["O", 0.784, 0.8332, 0.0563], ["O", 0.9262, 0.867, 0.394], ["O", 0.96, 0.3463, 0.8504], ["Ga", 0.4562, 0.3482, 0.5457], ["Ti", 0.4381, 0.0229, 0.1393], ["Ti", 0.8749, 0.4348, 0.9988], ["Ti", 0.12, 0.406, 0.8614], ["O", 0.0873, 0.724, 0.3596], ["O", 0.4545, 0.9078, 0.8502], ["O", 0.5779, 0.4883, 0.0159], ["O", 0.5102, 0.6835, 0.4598], ["O", 0.4741, 0.3011, 0.1787], ["O", 0.118, 0.8599, 0.543], ["O", 0.4986, 0.0777, 0.2971], ["O", 0.2068, 0.8148, 0.8553], ["O", 0.5783, 0.0143, 0.0662], ["O", 0.6735, 0.3361, 0.7191], ["Ga", 0.937, 0.4193, 0.4783], ["Ga", 0.4022, 0.2126, 0.2936], ["Ga", 0.7296, 0.9815, 0.0241], ["Ti", 0.9122, 0.6835, 0.3815], ["O", 0.6954, 0.5734, 0.5762], ["O", 0.3647, 0.8867, 0.1408], ["O", 0.591, 0.7342, 0.9328], ["O", 0.2622, 0.9357, 0.6769], ["O", 0.7749, 0.4612, 0.8672], ["O", 0.0136, 0.8208, 0.7239], ["Ga", 0.6793, 0.3419, 0.3671], ["Ga", 0.2571, 0.519, 0.6151], ["O", 0.9528, 0.1485, 0.2953], ["O", 0.7078, 0.9269, 0.2687], ["Ga", 0.5409, 0.6087, 0.6161], ["Ti", 0.7474, 0.7892, 0.2037], ["Ti", 0.0477, 0.8568, 0.2747], ["Ti", 0.2383, 0.1803, 0.9665], ["O", 0.1219, 0.5294, 0.1842], ["O", 0.742, 0.0989, 0.4668], ["O", 0.8174, 0.8731, 0.6656], ["O", 0.9681, 0.5343, 0.3735]]}, "notes_on_the_results": {"known_limit": "Against 12 measured cases on GaN and SiC, ten of this method's conduction edges were within about 0.8 eV, as often high as low. MgO's was about 3 eV too low, and that of an oxide of Al and Ti 1.5 eV too high. So a change in the barrier for electrons between insulators was no better than predicting none. "}, "run_times": ["r²SCAN and HSE06 on the channel's crystal in our DFT code (4 atoms): 11 s on 16 vCPUs (Intel Xeon).", "melt, quench and vibrations of the glass with PET-MAD, 6 runs (112 atoms): 2,426 to 2,593 s each on 4 vCPUs (AMD EPYC).", "r²SCAN relaxation of the glass in our DFT code, 6 runs (112 atoms): 169 to 519 s each on 16 vCPUs (AMD EPYC).", "levels of the glass in our DFT code, once with HSE06 and twice with dielectric-dependent PBE0, 6 runs (112 atoms): 354 to 638 s each on 16 vCPUs (AMD EPYC).", "melt and quench of the insulator on the channel with PET-MAD, 10 runs (289 atoms): 743 to 1,578 s each on 16 vCPUs (AMD EPYC, Intel Xeon).", "r²SCAN relaxation of the stack in our DFT code, 10 runs (379 atoms): 341 to 715 s each on 16 vCPUs (AMD EPYC)."]}